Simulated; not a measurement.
{"formula": "Ta2Co2AlSb", "space_group": "I-42d", "property": "surface energy and band edges", "of": {"face": "(1 1 2)", "terminations": ["Ta, with Ta at 0.09 Å and 2 Co at 0.88 Å beneath it as cut", "AlSb, with 2 Co at 0.84 Å beneath it as cut"]}, "method": {"name": "r²SCAN on a slab", "program": "dft"}, "notes": ["The cut breaks 10.2 Ta–Al (2.83 to 2.91 Å), 10.2 Ta–Sb (2.91 to 2.98 Å), 6.8 Ta–Co (2.46 to 2.58 Å), 3.4 Co–Al (2.51 Å) and 3.4 Co–Sb (2.53 Å) bonds per nm², for the two new faces together.", "The slab's two sides differ, so its energy and stress are their means, and any pair of numbers is in the order of the terminations.", "The slab is bare and stoichiometric. A learned potential (PET-OMat) chose its cut.", "The values leave out spin–orbit coupling.", "The remaining notes are on the crystal's structure and ground state.", "r²SCAN puts the magnetic metals Cr, Fe and Co too low in energy beside many of their compounds, so one that has been made can seem unstable, most of all where that element is among its competing phases.", "In an intermetallic compound, boride, carbide or silicide of a transition metal, the gap in r²SCAN can be too wide as well as too narrow."], "caution": "Some of these results are doubtful; see the notes after them.", "values": {"mean_surface_energy_J_per_m2": null, "ionisation_energy_eV": null, "electron_affinity_eV": null}, "structure": {"cell": {"a": 5.818, "c": 11.63}, "sites": [["Ta", "8c", 0, 0, 0.2434], ["Co", "8d", 0.2466, 0.25, 0.125], ["Al", "4a", 0, 0, 0], ["Sb", "4b", 0, 0, 0.5]], "relaxed_in": "r²SCAN", "starting_structure": "a calculated one from the Open Quantum Materials Database", "slab": {"atoms": 72, "thickness_A": 20.2, "surface_cell": {"a": 7.12, "b": 8.23, "gamma": 90.0}}}, "ground_state": {"method": "r²SCAN", "program": "dft", "energy_above_hull_meV_per_atom": 51, "magnetic_order": "none"}, "notes_on_the_results": {"notes": ["As cut, the slab has an electric field inside, from a polar cut or from charge that passes between its sides, and it wasn't relaxed. Another termination of this face needn't have one. Such a field tilts a slab's levels, and makes its energy depend on its thickness. So its figures are unreliable, and none is given as a value."], "on_the_method": {"known_error": "None applies, since it gives no value."}}, "run_times": {"this_property": ["The learned potential PET-OMat, first guess at the structure, which DFT may not use (12 atoms): 7 s on 4 vCPUs (AMD EPYC).", "The learned potential PET-OMat, screening and relaxations of candidate slabs, 4 runs (at most 128 atoms): from 28 s (1 face) to 4.0 min (13 faces) on 16 vCPUs, summing to 6.5 min.", "r²SCAN single point, 20 runs: from 24 s (36 atoms, 16 k-points, cell with vacuum) to 5.0 min (72 atoms, 56 k-points, cell with vacuum) on 16 vCPUs (Intel Xeon), summing to 39 min.", "r²SCAN single point, 7 runs: from 24 s (12 atoms, 60 k-points) to 67 s (24 atoms, 16 k-points, cell with vacuum) on 4 vCPUs (Intel Xeon), summing to 5.5 min.", "r²SCAN relaxation in a fixed cell, 12 runs (cell with vacuum): from 28 s (24 atoms, 9 k-points, 6 steps) to 4.1 min (60 atoms, 36 k-points, 5 steps) on 16 vCPUs (Intel Xeon), summing to 19 min.", "r²SCAN single point with band energies, 3 runs (cell with vacuum): from 2.4 min (36 atoms, 100 k-points, bands at 28 k-points) to 7.9 min (72 atoms, 50 k-points, bands at 18 k-points) on 16 vCPUs (Intel Xeon), summing to 17 min.", "r²SCAN single point with band energies, 2 runs (12 atoms, bands at 1 k-point): 16 s (32 k-points) and 22 s (75 k-points) on 4 vCPUs (Intel Xeon).", "HSE06 single point with band energies (12 atoms, 75 k-points, bands at 3 k-points): 61 s on 16 vCPUs (Intel Xeon).", "HSE06 single point, 4 runs (cell with vacuum): from 1.8 min (24 atoms, 16 k-points) to 9.4 min (48 atoms, 8 k-points) on 16 vCPUs (Intel Xeon), summing to 17 min.", "Together these used 27 vCPU-hours.", "These runs were for 6 cuts of its faces together."]}}